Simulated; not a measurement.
{"formula": "Ba3BiAs", "space_group": "Cmmm", "property": "relaxed structure and formation energy", "method": {"name": "r²SCAN+rVV10", "program": "dft"}, "notes": ["A learned potential took the relaxation's first steps, and DFT finished it. No distortion of lower symmetry was looked for, except any that an order of spins or orbitals brings, so the crystal may be unstable against one.", "The values with spin–orbit coupling rest on a further run, with no atom moved. All the others leave it out.", "The hull is built from a list of measured and predicted phases of these elements, in the same method. Most of those were relaxed by a learned potential and then loosely by DFT, which in a few left the potential's cell as it was.", "Without spin–orbit coupling, which lowers free atoms of Tl, Pb, Bi and Po, the cohesive energy is too high.", "A label such as Ba1 counts that element's sites, in the structure's order.", "The formation energy is relative to bcc Ba, rhombohedral Bi and grey As."], "caution": "Some of these results are doubtful; see the notes after them.", "values": {"formation_energy_eV_per_atom": -1.176, "energy_above_hull_meV_per_atom": 98, "cohesive_energy_eV_per_atom": 3.63, "band_gap_eV": 0.0, "states_at_fermi_level_per_eV_per_atom": 0.014, "unenhanced_sommerfeld_coefficient_mJ_per_K2_per_mol_of_atoms": 0.03, "density_g_per_cm3": 5.29, "volume_Å3_per_atom": 43.69, "magnetic_order": "none", "formation_energy_with_spin_orbit_eV_per_atom": -1.172, "band_gap_with_spin_orbit_eV": 0.0, "states_at_fermi_level_with_spin_orbit_per_eV_per_atom": 0.03, "dimensions_of_bonding": 3, "is_polar": false, "nearest_neighbours_Å": {"Ba–As": 3.21, "Ba–Bi": 3.48}, "neighbours": {"Ba1": "2 As at 3.21 Å and 2 Bi at 3.48 Å [BaAs₂Bi₂, with angles of 86, 111 and 122°]", "Ba2": "2 As at 3.29 Å (93° apart), 3 Bi (2 at 3.72 and 1 at 3.98 Å) and 1 Ba at 3.86 Å", "Bi1": "8 Ba at 3.72 Å [cube]", "Bi2": "8 Ba (4 at 3.48 and 4 at 3.98 Å)", "As": "6 Ba (2 at 3.21 and 4 at 3.29 Å) [AsBa₆ octahedron, angles 82 to 98°]"}, "lowest_mixture_of_other_formulas": [{"formula": "Ba3As2", "space_group": "I-42d", "share_of_atoms": 0.5, "formation_energy_eV_per_atom": -1.353, "structure_is_by_analogy": true}, {"formula": "Ba3Bi2", "space_group": "I-42d", "share_of_atoms": 0.5, "formation_energy_eV_per_atom": -1.177, "structure_is_by_analogy": true}], "energy_above_that_mixture_meV_per_atom": 89}, "structure": {"cell": {"a": 11.194, "b": 16.397, "c": 4.761}, "sites": [["Ba", "4i", 0, 0.3454, 0], ["Ba", "8q", 0.189, 0.1177, 0.5], ["Bi", "2a", 0, 0, 0], ["Bi", "2c", 0.5, 0, 0.5], ["As", "4e", 0.25, 0.25, 0]], "relaxed_in": "r²SCAN+rVV10", "before_relaxation": {"source": "a calculated one from the Alexandria database", "space_group": "Cmmm", "cell": {"a": 11.406, "b": 16.594, "c": 4.804}, "sites": [["Ba", "4i", 0, 0.345, 0], ["Ba", "8q", 0.1888, 0.119, 0.5], ["Bi", "2a", 0, 0, 0], ["Bi", "2c", 0.5, 0, 0.5], ["As", "4e", 0.25, 0.25, 0]]}}, "notes_on_the_results": {"notes": ["The states at the Fermi level are averaged over about 0.1 eV. The mesh of k-points doesn't resolve so few, so they and the Sommerfeld coefficient are only rough.", "The crystal lies 98 meV per atom above another structure of this formula, one from our own calculations in space group Pnma. That structure has a formation energy of −1.274 eV per atom and 40.9 Å³ per atom, and is listed with 20 atoms in its primitive cell. On its own mesh of k-points, that structure's gap is 0.8 eV in r²SCAN+rVV10 (a full calculation, which looks between those k-points, may find it up to 1 eV narrower, or closed).", "No moments survive from a start with parallel spins.", "Any gap is under 0.05 eV, as the valence and conduction bands touch or nearly do. They are at most 0.01 eV apart.", "With spin–orbit coupling it has no gap, as the valence and conduction bands touch. Without it there is none, as they touch.", "Its bands, in r²SCAN+rVV10, touch or overlap only slightly, and that functional can close a real gap."], "on_the_method": {"known_error": "On compounds with a large volume per atom in our tests, it missed measured formation enthalpies by 0.06 eV per atom and volumes by 1.7% on average. Its competing phases and elements may have used any of our builds. Put on one zero, their energies agreed within 0.13 meV per atom in nine of ten, but about one magnetic run in fifty ended in another state."}}, "run_times": {"relaxation_and_ground_state": ["The learned potential PET-MAD, first guess at the structure, which DFT may not use (10 atoms): 11 s on 4 vCPUs (AMD EPYC).", "r²SCAN+rVV10 single point, 2 runs (10 atoms): 16 s (96 k-points, light settings) and 17 s (24 k-points, spin-polarised) on 4 vCPUs (AMD EPYC).", "r²SCAN+rVV10 single point (10 atoms, 96 k-points, spin-polarised, light settings): 10 s on 16 vCPUs (AMD EPYC).", "r²SCAN+rVV10 relaxation, 2 runs (10 atoms): 12 s (210 k-points, 2 steps) and 19 s (96 k-points, 7 steps) on 16 vCPUs (AMD EPYC).", "r²SCAN+rVV10 single point with band energies, 4 runs (10 atoms, 120 k-points): from 8 s (bands at 11 k-points) to 20 s (bands at 102 k-points) on 16 vCPUs (AMD EPYC), summing to 49 s.", "r²SCAN+rVV10 single point with density of states (10 atoms, 54 k-points, 432-point k-mesh for the density of states): 23 s on 16 vCPUs (AMD EPYC).", "r²SCAN+rVV10+SOC single point with density of states (10 atoms, 54 k-points, 432-point k-mesh for the density of states): 2.6 min on 16 vCPUs (AMD EPYC).", "r²SCAN+rVV10+SOC single point with band energies, 2 runs (10 atoms, 54 k-points): 16 s (bands at 11 k-points) and 51 s (with a search for the band edges over many further k-points) on 16 vCPUs (AMD EPYC).", "Together these used 92 vCPU-minutes."]}}